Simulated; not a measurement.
{"formula": "KMnBr3", "space_group": "Pnma", "property": "magnetic ground state among collinear orders", "method": {"name": "r²SCAN+U+rVV10 (U = 1.7 eV on Mn)", "program": "dft", "known_error": "On oxides and halides with a U in our tests, it told rightly whether a magnet has a net moment or is an antiferromagnet in 158 of 184, missed measured ordered moments by 0.3 μB on average, and gave an order to 10 of 11 that really have none. Its competing phases and elements may have used one too. Put on one zero, their energies agreed within 0.13 meV per atom in nine of ten, but about one magnetic run in fifty ended in another state."}, "notes": ["The moments are spins alone, and a site's is that within a sphere whose radius is about 0.4 of its atom's shortest bond.", "A label such as Br2 counts that element's sites, in the structure's order.", "In our tests on five chlorides and bromides, the gap in r²SCAN with a U was up to 1.5 eV too narrow."], "caution": "Some of these results are doubtful; see the notes after them.", "structure": {"cell": {"a": 9.228, "b": 4.044, "c": 15.025}, "sites": [["K", "4c", 0.0662, 0.25, 0.1754], ["Mn", "4c", 0.3347, 0.25, 0.9445], ["Br", "4c", 0.2145, 0.25, 0.7892], ["Br", "4c", 0.3315, 0.25, 0.5078], ["Br", "4c", 0.4774, 0.25, 0.1033]], "relaxed_in": "r²SCAN+U+rVV10 (U = 1.7 eV on Mn)", "starting_structure": "a calculated one from the Materials Project"}, "values": {"magnetic_order": "antiferromagnetic", "kind_of_order_is_decided_in_this_method": true, "net_moment_μB_per_formula_unit": 0.0, "site_moments_μB": {"Mn": [4.51, -4.51], "Br2": [0.04, -0.04], "Br3": [0.06, -0.06]}, "list_of_orders": [{"order": "spins opposed in none of the Mn–Mn pairs at 4.02 Å, none at 4.04 Å, all at 6.71 Å and half at 7.45 Å", "energy_meV_per_magnetic_atom": -0.5}, {"order": "the ground state's order (spins opposed in none of the Mn–Mn pairs at 4.02 Å, none at 4.04 Å, none at 6.71 Å and all at 7.45 Å)", "energy_meV_per_magnetic_atom": -0.5}, {"order": "parallel spins", "energy_meV_per_magnetic_atom": 0}, {"order": "spins opposed in half of the Mn–Mn pairs at 4.02 Å, all at 4.04 Å, half at 6.71 Å and none at 7.45 Å", "energy_meV_per_magnetic_atom": 0.7}, {"order": "spins opposed in all of the Mn–Mn pairs at 4.02 Å, none at 4.04 Å, all at 6.71 Å and all at 7.45 Å", "energy_meV_per_magnetic_atom": 1.7}]}, "ground_state": {"method": "r²SCAN+U+rVV10", "program": "dft", "energy_above_hull_meV_per_atom": 0}, "notes_on_the_results": {"notes": ["By their coarse meshes of k-points, the list's energies can be several meV off.", "Learned potentials relaxed some other structures of this formula and put them higher, and DFT didn't calculate them, so one may still be lower.", "Spins are parallel out to 6.99 Å, and opposed in all of the Mn–Mn pairs at 7.45 Å and in all at 7.94 Å. The spins form (001) layers 1.7 to 5.8 Å apart, two up and two down.", "This is the lowest state found from 11 collinear starts. The list's distances and energies, per Mn, are from rougher runs with fewer k-points, on the structure relaxed from parallel spins. With the full k-points, and relaxed only where that promised a gain, this state lies 0.5 meV per Mn below parallel spins. Relaxing this order promised next to no gain, so its structure is the one to which the parallel start relaxed. The list leaves out further states, from +0.7 up."]}}